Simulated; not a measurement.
{"formula": "CaSiO3", "space_group": "C2/c", "property": "Bader charges", "method": {"name": "r²SCAN, with Bader's analysis of the density", "program": "our DFT code", "known_error": "In our tests on over 100 crystals, our DFT code's and VASP's mean charges of an element differed by 0.01 e in the median, and by about 0.3 e at most, in perchlorates, where our DFT code's match a calculation with all the electrons."}, "notes": ["Sites are numbered by element in the order of the structure's list, and are given only where an element's atoms differ by 0.05 e or more.", "A Bader charge is not an oxidation state: in a salt it's usually smaller, and in an alloy it also counts how the atoms share the space.", "Our own script averages the atoms' charges, and gives any maximum of the density on a bond between two like atoms of a non-metal or metalloid to those atoms.", "The remaining notes are on the crystal's structure and ground state.", "A crystal with this formula and space group has been made, but this one began from another, predicted structure, and needn't have the same arrangement of atoms.", "The gap in r²SCAN is typically 20 to 30% too narrow, by our tests."], "caution": "The crystal's structure or ground state is in some doubt; see the notes after the results.", "structure": {"cell": {"a": 10.131, "b": 9.532, "c": 5.335, "beta": 104.09}, "sites": [["Ca", "4e", 0, 0.0974, 0.25], ["Ca", "4e", 0, 0.6941, 0.25], ["Si", "8f", 0.2118, 0.4098, 0.2503], ["O", "8f", 0.1254, 0.0996, 0.671], ["O", "8f", 0.1319, 0.2686, 0.1594], ["O", "8f", 0.1565, 0.4807, 0.4955]], "relaxed_in": "r²SCAN", "starting_structure": "a calculated one from the Alexandria database"}, "values": {"mean_charges_e": {"Ca": 1.63, "Si": 3.31, "O": -1.65}, "charges_of_unlike_sites_e": {"O1": -1.62, "O2": -1.62, "O3": -1.7}, "mean_basin_volumes_Å3": {"Ca": 11.8, "Si": 2.9, "O": 15.9}}, "ground_state": {"method": "r²SCAN", "program": "our DFT code", "energy_above_hull_meV_per_atom": 41, "magnetic_order": "none"}, "notes_on_the_results": {"notes": ["The remaining notes are on the crystal's structure and ground state.", "The crystal lies 41 meV per atom above another structure of this formula, a measured one (COD 9005777) in space group P-1."]}, "run_times": {"this_property": ["Our DFT code, r²SCAN single point with Bader charges (20 atoms, 144 k-points): 12 s on 16 vCPUs (AMD EPYC)."]}}